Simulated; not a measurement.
{"formula": "SrCuMgF6", "space_group": "P-31c", "property": "infrared spectrum", "method": {"name": "r²SCAN, from the harmonic vibrations at Γ and the Born charges, with those charges from Berry phases, and with the electronic permittivity in HSE06", "program": "dft", "known_error": "In our tests of r²SCAN on 200 measured infrared and Raman lines of 41 crystals, half of the frequencies were within 1.6% and nine in ten within 7%, soft ones worst, but no intensity was compared with a measurement; none of those tests was on a magnet."}, "notes": ["In our tests HSE06's electronic permittivity was 5% below the measured one in MnO, and 7 to 25% below PBEsol+U's in four oxides.", "By symmetry, the optical modes are 3A1g + 8Eg, seen in Raman spectra alone; 5A2u + 9Eu, seen in infrared spectra alone; and 4A1u + 5A2g, seen in neither.", "Only a few kinds of bond are examined in naming a mode's motion, so it may also stretch others.", "The magnetic order has less symmetry than the atoms, and the modes are averaged over its domains, so any splitting that it causes is left out.", "The lines are at their harmonic, transverse frequencies. Stability away from Γ wasn't calculated. Intensities are areas, averaged over directions and for a mole of the formula as it's written. A relative one has the largest as 100, and is null where symmetry forbids the line. Brackets give the direction of the field that is absorbed. Only the main shares of the kinetic energy are given.", "The remaining notes are on the crystal's structure and ground state.", "r²SCAN can choose the wrong magnetic order, or give one to a crystal that really has none."], "caution": "The crystal's structure or ground state is in some doubt; see the notes after the results.", "values": {"infrared_active_lines": 14, "strongest_line_cm-1": 379, "its_intensity_km_per_mol": 874, "total_intensity_km_per_mol": 2024, "highest_polar_longitudinal_frequency_cm-1": 535, "lines": [{"frequency_cm-1": 84, "symmetry": "Eg", "relative_intensity": null, "raman_active": true, "kinetic_energy": "F 57%, Cu 33%"}, {"frequency_cm-1": 101, "symmetry": "A2u (∥ c)", "relative_intensity": 9, "raman_active": false, "kinetic_energy": "F 65%, Sr 35%"}, {"frequency_cm-1": 103, "symmetry": "A2g", "relative_intensity": null, "raman_active": false, "kinetic_energy": "F 58%, Cu 36%"}, {"frequency_cm-1": 107, "symmetry": "Eu (⊥ c)", "relative_intensity": 0, "raman_active": false, "kinetic_energy": "Sr 72%, F 28%"}, {"frequency_cm-1": 125, "symmetry": "Eu (⊥ c)", "relative_intensity": 0, "raman_active": false, "kinetic_energy": "F 73%, Sr 23%"}, {"frequency_cm-1": 134, "symmetry": "Eu (⊥ c)", "relative_intensity": 22, "raman_active": false, "kinetic_energy": "Sr 57%, F 38%"}, {"frequency_cm-1": 140, "symmetry": "Eg", "relative_intensity": null, "raman_active": true, "kinetic_energy": "F 97%"}, {"frequency_cm-1": 169, "symmetry": "A1u", "relative_intensity": null, "raman_active": false, "kinetic_energy": "Sr 90%"}, {"frequency_cm-1": 170, "symmetry": "A2g", "relative_intensity": null, "raman_active": false, "kinetic_energy": "Cu 42%, F 39%, Mg 19%"}, {"frequency_cm-1": 176, "symmetry": "A2u (∥ c)", "relative_intensity": 0, "raman_active": false, "kinetic_energy": "Cu 54%, F 23%, Mg 18%"}, {"frequency_cm-1": 191, "symmetry": "Eu (⊥ c)", "relative_intensity": 3, "raman_active": false, "kinetic_energy": "F 65%, Cu 23%"}, {"frequency_cm-1": 197, "symmetry": "A1u", "relative_intensity": null, "raman_active": false, "kinetic_energy": "F 97%"}, {"frequency_cm-1": 201, "symmetry": "Eg", "relative_intensity": null, "raman_active": true, "kinetic_energy": "F 79%, Cu 18%"}, {"frequency_cm-1": 216, "symmetry": "A1g", "relative_intensity": null, "raman_active": true, "kinetic_energy": "F 100%"}, {"frequency_cm-1": 240, "symmetry": "A2g", "relative_intensity": null, "raman_active": false, "kinetic_energy": "F 74%, Mg 25%"}, {"frequency_cm-1": 257, "symmetry": "A2u (∥ c)", "relative_intensity": 7, "raman_active": false, "kinetic_energy": "F 52%, Sr 30%, Mg 17%"}, {"frequency_cm-1": 257, "symmetry": "Eu (⊥ c)", "relative_intensity": 1, "raman_active": false, "kinetic_energy": "F 98%"}, {"frequency_cm-1": 264, "symmetry": "Eg", "relative_intensity": null, "raman_active": true, "kinetic_energy": "F 99%"}, {"frequency_cm-1": 297, "symmetry": "Eu (⊥ c)", "relative_intensity": 9, "raman_active": false, "kinetic_energy": "F 41%, Cu 33%, Mg 22%"}, {"frequency_cm-1": 298, "symmetry": "Eg", "relative_intensity": null, "raman_active": true, "kinetic_energy": "F 42%, Cu 32%, Mg 26%"}, {"frequency_cm-1": 325, "symmetry": "Eu (⊥ c)", "relative_intensity": 0, "raman_active": false, "kinetic_energy": "F 95%"}, {"frequency_cm-1": 326, "symmetry": "Eg", "relative_intensity": null, "raman_active": true, "kinetic_energy": "F 98%"}, {"frequency_cm-1": 374, "symmetry": "A2u (∥ c)", "relative_intensity": 13, "raman_active": false, "kinetic_energy": "F 81%, Cu 19%", "motion": "stretches Cu–F"}, {"frequency_cm-1": 379, "symmetry": "Eu (⊥ c)", "relative_intensity": 100, "raman_active": false, "kinetic_energy": "F 68%, Mg 20%", "motion": "stretches Cu–F"}, {"frequency_cm-1": 383, "symmetry": "Eg", "relative_intensity": null, "raman_active": true, "kinetic_energy": "F 70%, Mg 19%", "motion": "stretches Cu–F"}, {"frequency_cm-1": 383, "symmetry": "A2g", "relative_intensity": null, "raman_active": false, "kinetic_energy": "F 79%", "motion": "stretches Cu–F and Mg–F"}, {"frequency_cm-1": 403, "symmetry": "A1g", "relative_intensity": null, "raman_active": true, "kinetic_energy": "F 100%"}, {"frequency_cm-1": 407, "symmetry": "A1u", "relative_intensity": null, "raman_active": false, "kinetic_energy": "F 99%"}, {"frequency_cm-1": 435, "symmetry": "A2u (∥ c)", "relative_intensity": 41, "raman_active": false, "kinetic_energy": "Mg 56%, F 40%", "motion": "stretches Mg–F"}, {"frequency_cm-1": 449, "symmetry": "Eu (⊥ c)", "relative_intensity": 25, "raman_active": false, "kinetic_energy": "F 55%, Mg 43%", "motion": "stretches Mg–F"}, {"frequency_cm-1": 454, "symmetry": "Eg", "relative_intensity": null, "raman_active": true, "kinetic_energy": "F 56%, Mg 42%", "motion": "stretches Mg–F"}, {"frequency_cm-1": 456, "symmetry": "A1g", "relative_intensity": null, "raman_active": true, "kinetic_energy": "F 100%", "motion": "stretches Cu–F"}, {"frequency_cm-1": 464, "symmetry": "A1u", "relative_intensity": null, "raman_active": false, "kinetic_energy": "F 94%"}, {"frequency_cm-1": 526, "symmetry": "A2g", "relative_intensity": null, "raman_active": false, "kinetic_energy": "F 51%, Mg 39%", "motion": "stretches Mg–F"}]}, "structure": {"cell": {"a": 5.253, "c": 10.435}, "sites": [["Sr", "2b", 0, 0, 0], ["Cu", "2c", "1/3", "2/3", 0.25], ["Mg", "2d", "2/3", "1/3", 0.25], ["F", "12i", 0.0055, 0.3685, 0.6442]], "relaxed_in": "r²SCAN", "starting_structure": "a calculated one from the Alexandria database"}, "ground_state": {"method": "r²SCAN", "program": "dft", "energy_above_hull_meV_per_atom": 49, "magnetic_order": "ferromagnetic", "kind_of_order_is_decided_in_this_method": false}, "notes_on_the_results": {"notes": ["The Born charges, as means over directions and each element's atoms, are 2.48 for Sr, 2.03 for Cu, 1.97 for Mg and −1.08 for F. A line's dipole needn't follow from the mean Born charges, since their principal values run from −1.44 to −0.72 for F.", "The remaining notes are on the crystal's structure and ground state.", "The magnetic order is undecided, since the lowest states are too close to rank with confidence.", "The gap depends on the order: in r²SCAN and on the same k-points, another state, with opposed spins and no net moment, has a gap that is 0.05 eV wider.", "A distortion to a lower symmetry strains the crystal by up to 2.4% and shifts atoms by up to 0.09 Å, which is averaged out in the structure that is given.", "Without a U, the gap in r²SCAN of a compound with moments on an open d shell can be several times too narrow."]}, "run_times": {"this_property": ["r²SCAN finite-difference Γ-point phonons with their ground state (18 atoms, 108 k-points, spin-polarised): 10 min on 16 vCPUs (Intel Xeon).", "r²SCAN single point with Berry-phase polarisation, 28 runs (18 atoms, 196 k-points, spin-polarised): 24 to 97 s each on 16 vCPUs, summing to 27 min.", "HSE06 single point (18 atoms, 40 k-points, spin-polarised): 43 s on 16 vCPUs (Intel Xeon).", "HSE06 DFPT permittivity and Born charges with their ground state (18 atoms, 40 k-points, further k-points of its own for the field's response, spin-polarised): 8.0 min on 32 vCPUs (Intel Xeon).", "Together these used 14 vCPU-hours."]}}